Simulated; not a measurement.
{"formula": "Li5Tl2", "space_group": "R-3m", "property": "electron–phonon coupling and superconductivity", "method": {"name": "Harmonic phonons and their coupling to the electrons by linear response in PBEsol, with spin–orbit coupling, and then the isotropic Eliashberg equations, with an assumed μ* of 0.13, the conventional value (arXiv:cond-mat/9604124), which we take at the phonons' root mean square energy", "program": "dft", "known_error": "In our tests on 11 heavy superconductors it gave 0.4 to 3.4 times the measured transition temperatures, and typically 0.8 times."}, "notes": ["The mesh of phonons stands for a supercell 13 Å wide. The electrons' smearing of 0.4 eV, with which the phonons were calculated, can hide a weak charge-density wave. For the sums over the Fermi surface, the phonons and their coupling were interpolated onto a much denser mesh.", "Our own script gets the gap at 0 K, which is Δ and not 2Δ, from the isotropic transition by Mitrović's fit, the coherence length from that gap, and the penetration depth from λ and the plasma energy, as means over directions for a crystal without defects.", "It's in PBEsol since we don't run r²SCAN's linear response with spin–orbit coupling."], "caution": "Some of these results are doubtful; see the notes after them.", "values": {"electron_phonon_coupling_lambda": 0.55, "lambda_by_the_element_that_moves": {"Li": 0.2, "Tl": 0.35}, "three_lowest_branches_share_of_lambda_percent": 39, "most_strongly_coupled_share_of_the_zone_that_gives_half_of_lambda_percent": 48, "superconducting_temperature_K": 0.94, "superconducting_temperature_at_other_mu_star_K": {"0.10": 1.5, "0.16": 0.55}, "superconducting_temperature_anisotropic_K": 0.98, "superconducting_temperature_by_mcmillans_formula_K": 1.3, "superconducting_temperature_by_allen_and_dynes_formula_K": 1.3, "superconducting_gap_meV": 0.14, "london_penetration_depth_nm": 47, "coherence_length_nm": 700, "sommerfeld_coefficient_with_phonon_enhancement_mJ_per_K2_per_mol_of_formula_units": 8.6, "states_of_both_spins_at_fermi_level_per_eV_per_atom": 0.33, "plasma_energy_eV": 5.2, "root_mean_square_fermi_speed_1e6_m_per_s": 0.74, "coupling_weighted_logarithmic_mean_phonon_energy_meV": 9.7, "coupling_weighted_root_mean_square_phonon_energy_meV": 20, "lambda_times_mean_square_phonon_energy_meV2": 220, "phonon_energy_below_which_half_of_lambda_lies_meV": 5.9, "highest_phonon_energy_meV": 46}, "structure": {"cell": {"a": 4.698, "c": 20.353}, "sites": [["Li", "3a", 0, 0, 0], ["Li", "6c", 0, 0, 0.146], ["Li", "6c", 0, 0, 0.2875], ["Tl", "6c", 0, 0, 0.4258]], "relaxed_in": "r²SCAN", "starting_structure": "a measured one from the Crystallography Open Database"}, "ground_state": {"method": "r²SCAN", "program": "dft", "energy_above_hull_meV_per_atom": 0, "magnetic_order": "none"}, "notes_on_the_results": {"notes": ["The values aren't for the structure given, but for the one to which it relaxes again in PBEsol without spin–orbit coupling, where its volume is 2.4% smaller.", "The anisotropic transition temperature is from equations that let the gap vary over the Fermi surface, and follow the density of states away from the Fermi level. At a quarter of that temperature, the middle 90% of the states at the Fermi level have gaps of 0.126 to 0.165 meV, a spread of 26% of their mean. With a transition under 1 K, that spread is unsure, and isn't among the values.", "With an eighth of the points on the mesh for the Fermi surface, λ comes out within 1%, and the transition within 0.1 K. The full mesh's density of states is within 3% of the converged one. The phonons' own mesh wasn't refined. At q = (0, 0, 1.5) and q = (0.5, 0, 0.5) in the reciprocal axes of the cell that is given, where a distortion would double the primitive cell, the phonons are merely interpolated, so an instability there could be missed."]}, "run_times": {"this_property": ["PBEsol single point, 2 runs (7 atoms): 6 s (108 k-points) and 11 s (864 k-points) on 4 vCPUs (Intel Xeon).", "PBEsol relaxation (7 atoms, 320 k-points, 6 steps): 14 s on 4 vCPUs (Intel Xeon).", "PBEsol+SOC DFPT electron–phonon coupling with its ground state, Boltzmann resistivity and Eliashberg equations (7 atoms, 432 k-points, 16-point q-mesh, 8,192-point fine k- and q-mesh): 25 min on 60 vCPUs (Intel Xeon).", "Together these used 25 vCPU-hours."]}}